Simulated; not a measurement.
{"formula": "Ta2O5", "space_group": "C2/c", "property": "a dopant's or impurity's charge states, levels and formation energy", "of": {"defect": "interstitial Ar"}, "series": ["Guests between the atoms in Ta2O5 (C2/c)", "Ar between the atoms in different crystals"], "results": {"r²SCAN": {"method": {"name": "r²SCAN supercell at one k-point, searched from several starting structures in PBEsol, corrected for its size, and set against HSE06's band edges, with the energies of the states that are stable or nearly so from a larger supercell of 168 atoms", "program": "VASP 6.6.1 for the supercells and the alignment of the band edges, and our DFT code for the host's permittivities, gap in HSE06 and competing phases, with our own scripts for the search, the relaxations and the size correction", "known_error": "As it's run here, against 10 measured levels of interstitials (all in Si or Ge), this method was 0.08 eV off on average, or 7% of the gap (18% at worst), where guessing mid-gap is 27% off. Any that it didn't find in the gap (2) count as at its edge. That passed our mark. The tests of the method as it's run here weren't blind: the calculation, and our rules for which values count, were refined after results on those cases had been seen, though nothing was fitted to them. Formation energies were checked only for 8 interstitial 3d metals in Si, and were 0.43 eV (16%) from measured ones on average, and mostly too low.", "formation_energies": "They are VASP's, all lowered by 0.09 eV, which is our DFT code's difference from it on single points at a charge of 0, each with its own elements. That is because VASP's PAW files here are lighter."}, "values": {"host_band_gap_in_HSE06_eV": 4.74, "stable_charges": [3, 0], "further_charges_may_be_stable": true, "transition_levels": [{"charges": "+3/0", "above_valence_band_eV": 1.6, "below_conduction_band_eV": 3.14}], "formation_energy_with_fermi_level_at_valence_band_top_eV": {"+3": 0.12, "+2": 1.75, "+1": 3.57, "0": 4.93, "-1": 9.73}, "formation_energy_with_fermi_level_in_mid_gap_eV": 4.93, "growth_for_these_energies": {"favours_the_defect": "most", "chemical_potentials_from_elements_at_0_K_eV": {"Ar": 0.0}, "in_equilibrium_with": ["elemental Ar"]}, "unpaired_electrons": {"+3": 1, "0": 0}, "capture_of_a_carrier": {"charge_before": 3, "captures": "electron", "zero_phonon_line_eV": 3.12, "relaxation_energy_eV": 1.05, "mean_phonon_energy_meV": null, "huang_rhys_factor": null, "classical_barrier_to_nonradiative_capture_eV": null, "emission_peak_if_radiative_eV": 2.06, "emission_width_at_300_K_eV": null}}, "bader_charges": {"method": "Bader's partition of r²SCAN's density in our DFT code, on VASP's structures and spins, in units of e. They are usually much smaller than formal charges.", "by_the_cell's_charge": {"+4": {"guest": 0.01, "nearest_neighbours": [{"element": "Ta", "count": 2, "mean_charge": 3.0, "in_the_perfect_crystal": 3.05}, {"element": "O", "count": 10, "mean_charge": -1.07, "in_the_perfect_crystal": -1.21}]}, "+3": {"guest": 0.01, "nearest_neighbours": [{"element": "Ta", "count": 2, "mean_charge": 3.0, "in_the_perfect_crystal": 3.05}, {"element": "O", "count": 10, "mean_charge": -1.1, "in_the_perfect_crystal": -1.21}]}, "0": {"guest": -0.05, "nearest_neighbours": [{"element": "O", "count": 7, "mean_charge": -1.16, "in_the_perfect_crystal": -1.17}]}}}, "second_code": {"method": "Our DFT code repeated the stable states in r²SCAN as single points on VASP's structures and spins, with its own PAW files and its own energies of the elements. It then searched each for a lower electronic state, with the spin free and the atoms held. The structures, the band edges, any change in a larger supercell and any hydrogen-like estimate are taken from the first calculation, so those aren't checked.", "levels_above_valence_band": {"(+3/0)": {"VASP_eV": 1.6, "dft_eV": 1.63, "difference_as_percent_of_the_gap": 0.6}}, "formation_energy_from_the_elements_in_mid_gap": {"VASP_eV": 5.03, "dft_eV": 4.93, "difference_as_percent": -1.9}, "search_by_charge": {"+4": "It found no state more than 0.05 eV lower.", "+3": "It found no state more than 0.05 eV lower.", "0": "It found no state more than 0.05 eV lower."}}}, "HSE06": {"method": {"name": "HSE06 supercell at one k-point, with the atoms relaxed from where r²SCAN left them after a search in PBEsol, and corrected for its size, with r²SCAN's changes of energy in a larger supercell of 168 atoms", "program": "Our DFT code, after the semilocal runs in VASP 6.6.1, with our own scripts for the search, the relaxations and the size correction", "known_error": "As it's run here, against 9 measured levels of interstitials (all in Si or Ge), this method was 0.13 eV off on average, or 12% of the gap (28% at worst), where guessing mid-gap is 26% off. Any that it didn't find in the gap (2) count as at its edge. That missed our pass mark, since it lacked over a fifth of the levels. It gave no value for 1 more. The tests of the method as it's run here weren't blind: the calculation, and our rules for which values count, were refined after results on those cases had been seen, though nothing was fitted to them."}, "values": {"host_band_gap_eV": 4.75, "stable_charges": null, "transition_levels": [{"charges": "+4/+3", "above_valence_band_eV": null, "below_conduction_band_eV": null}, {"charges": "+3/0", "above_valence_band_eV": 1.67, "below_conduction_band_eV": 3.08}]}}, "DD-RSH-CAM": {"method": {"name": "DD-RSH-CAM supercell at one k-point, with the atoms relaxed from where r²SCAN left them after a search in PBEsol, and corrected for its size, with r²SCAN's changes of energy in a larger supercell of 168 atoms", "program": "Our DFT code, after the semilocal runs in VASP 6.6.1, with our own scripts for the search, the relaxations and the size correction", "known_error": "As it's run here, against 9 measured levels of interstitials (all in Si or Ge), this method was 0.23 eV off on average, or 20% of the gap (54% at worst), and mostly too high, where guessing mid-gap is 26% off. Any that it didn't find in the gap (2) count as at its edge. That missed our pass mark, since it lacked over a fifth of the levels. It gave no value for 1 more. The tests of the method as it's run here weren't blind: the calculation, and our rules for which values count, were refined after results on those cases had been seen, though nothing was fitted to them."}, "values": {"stable_charges": null, "transition_levels": null}}}, "agreement": "This defect has no settled list of stable charges in HSE06 or DD-RSH-CAM, so the functionals aren't compared on those, or on whether it has donor or acceptor levels. The one level that can be compared is (+3/0): r²SCAN and HSE06 put it 34% and 35% of the way up their gaps, and differ by 1% of the gap. Levels that aren't settled in HSE06 and DD-RSH-CAM are left out of this comparison, and may differ more. These results aren't independent: the hybrids start from r²SCAN's structures and spins, or from each other's, and try no other charge, and r²SCAN takes HSE06's band edges.", "formation_energy_from_the_elements_in_mid_gap": {"about": "The guest comes from its element at 0 K, and any atom that it replaces returns to its own, so no compound limits their chemical potentials. The Fermi level is in the middle of HSE06's gap, and each method has its own lowest charge there. The elements have r²SCAN's structures and magnetic orders in each method, but for weak moments and moves worth under 0.05 eV, and any change that r²SCAN found in a larger supercell is added in each. Unless it's noted otherwise, the r²SCAN and rev-vdW-DF2 values are VASP's, shifted by our DFT code's difference from it on single points in r²SCAN. The HSE06 value comes from the same code and supercells as its levels, with no dispersion forces. The rev-vdW-DF2 value comes from single points in VASP on r²SCAN's structures and spins, at each charge within 0.5 eV of the lowest in r²SCAN. HSE06's and rev-vdW-DF2's formation energies haven't been checked against measurements.", "r²SCAN": {"program": "VASP, shifted towards our DFT code", "charge": 0, "energy_eV": 4.93}, "HSE06": {"program": "our DFT code", "charge": 0, "energy_eV": 5.1, "by_charge_with_fermi_level_at_valence_band_top_eV": {"+3": 0.07, "0": 5.1}}, "rev-vdW-DF2": {"program": "VASP, shifted towards our DFT code", "charge": 0, "energy_eV": 4.68}, "agreement": {"on_the_sign": "they agree", "spread_eV": 0.42, "spread_as_percent_of_the_mean_size": 9}}, "explaining_quantities": {"about": "These are for the first supercell, and the charges that came out stable, except those whose energy is only an estimate. Each functional relaxes from the last one's structure, and stops once it's predicted to gain under 8 meV more (16 in r²SCAN, after its first step), so distances may be a few hundredths of an Å off its own minimum, or still the last one's. One k-point can split bonds that should be equal, by as much as 6% for a soft centre in a narrow gap, and so a splitting of that size doesn't show a real distortion. A guest's move off its site may be false too. Orbitals are Kohn–Sham ones at the supercell's one k-point, which misses the band edges, and count from that functional's own valence-band top with no correction for the cell's charge, so they aren't transition levels. The nearest atoms needn't all be bonded.", "host_band_edges_on_r²SCAN's_structure_with_the_mean_potentials_aligned": {"r²SCAN": {"valence_band_top_eV": 0.0, "conduction_band_bottom_eV": 3.63}, "HSE06": {"valence_band_top_eV": -0.72, "conduction_band_bottom_eV": 4.02}}, "host_static_permittivity_in_r²SCAN_principal_values": [20.1, 29.1, 47.3], "r²SCAN": {"moments_and_shares": "within VASP's atomic spheres", "by_charge": {"+4": {"is_settled": false, "nearest_atoms_Å": {"O": [2.52, 2.66, 2.68, 2.73, 2.75, 2.79, 2.81, 2.83, 2.85, 2.94], "Ta": [2.63, 2.69]}, "largest_move_of_a_host_atom_Å": 1.95, "the_cell's_moment_μB": 0, "highest_filled_orbital": {"eV": 0.03, "percent_on_the_guest": 2}, "lowest_empty_orbital": {"eV": 2.42, "percent_on_the_guest": 0}}, "+3": {"nearest_atoms_Å": {"O": [2.52, 2.61, 2.67, 2.67, 2.77, 2.79, 2.81, 2.83, 2.86, 2.96], "Ta": [2.64, 2.64]}, "largest_move_of_a_host_atom_Å": 1.98, "the_cell's_moment_μB": 1, "moment_on_the_guest_μB": 0.0, "highest_filled_orbital": {"eV": -0.09, "percent_on_the_guest": 0}, "lowest_empty_orbital": {"eV": 1.42, "percent_on_the_guest": 0}}, "0": {"nearest_atoms_Å": {"O": [2.33, 2.37, 2.38, 2.77, 2.8, 2.81, 2.84]}, "largest_move_of_a_host_atom_Å": 0.66, "the_cell's_moment_μB": 0, "highest_filled_orbital": {"eV": 0.21, "percent_on_the_guest": 12}, "lowest_empty_orbital": {"eV": 3.72, "percent_on_the_guest": 0}}}}, "HSE06": {"moments_and_shares": "Hirshfeld's and Voronoi's, in our DFT code", "by_charge": {"+4": {"is_settled": false, "nearest_atoms_Å": {"O": [2.53, 2.67, 2.69, 2.74, 2.74, 2.79, 2.81, 2.83, 2.84, 2.94], "Ta": [2.62, 2.69]}, "largest_move_of_a_host_atom_Å": 1.94, "the_cell's_moment_μB": 0, "highest_filled_orbital": {"eV": 0.15, "percent_on_the_guest": 1}, "lowest_empty_orbital": {"eV": 4.76, "percent_on_the_guest": 0}}, "+3": {"is_settled": false, "nearest_atoms_Å": {"O": [2.54, 2.66, 2.68, 2.69, 2.78, 2.78, 2.79, 2.82, 2.87, 2.96], "Ta": [2.64, 2.64]}, "largest_move_of_a_host_atom_Å": 2.02, "the_cell's_moment_μB": 1, "moment_on_the_guest_μB": 0.0, "highest_filled_orbital": {"eV": -0.09, "percent_on_the_guest": 0}, "lowest_empty_orbital": {"eV": 3.16, "percent_on_the_guest": 0}}, "0": {"is_settled": false, "nearest_atoms_Å": {"O": [2.34, 2.38, 2.38, 2.77, 2.8, 2.8, 2.83]}, "largest_move_of_a_host_atom_Å": 0.63, "the_cell's_moment_μB": 0, "highest_filled_orbital": {"eV": 0.19, "percent_on_the_guest": 10}, "lowest_empty_orbital": {"eV": 4.85, "percent_on_the_guest": 1}}, "-1": {"is_settled": false, "nearest_atoms_Å": {"O": [2.34, 2.37, 2.37, 2.76, 2.79, 2.79, 2.83]}, "largest_move_of_a_host_atom_Å": 0.6, "the_cell's_moment_μB": 1, "moment_on_the_guest_μB": 0.01, "highest_filled_orbital": {"eV": 4.46, "percent_on_the_guest": 1}, "lowest_empty_orbital": {"eV": 4.85, "percent_on_the_guest": 0}}}}, "DD-RSH-CAM": {"moments_and_shares": "Hirshfeld's and Voronoi's, in our DFT code", "by_charge": {"+4": {"is_settled": false, "nearest_atoms_Å": {"O": [2.54, 2.68, 2.71, 2.72, 2.74, 2.78, 2.8, 2.81, 2.84, 2.93], "Ta": [2.63, 2.69]}, "largest_move_of_a_host_atom_Å": 1.93, "the_cell's_moment_μB": 0, "highest_filled_orbital": {"eV": 0.09, "percent_on_the_guest": 1}, "lowest_empty_orbital": {"eV": 5.78, "percent_on_the_guest": 0}}, "+3": {"is_settled": false, "nearest_atoms_Å": {"O": [2.56, 2.67, 2.68, 2.7, 2.76, 2.77, 2.79, 2.82, 2.85, 2.96], "Ta": [2.64, 2.65]}, "largest_move_of_a_host_atom_Å": 2.02, "the_cell's_moment_μB": 1, "moment_on_the_guest_μB": 0.0, "highest_filled_orbital": {"eV": -0.09, "percent_on_the_guest": 0}, "lowest_empty_orbital": {"eV": 4.61, "percent_on_the_guest": 0}}, "0": {"is_settled": false, "nearest_atoms_Å": {"O": [2.34, 2.38, 2.38, 2.76, 2.8, 2.8, 2.83]}, "largest_move_of_a_host_atom_Å": 0.6, "the_cell's_moment_μB": 0, "highest_filled_orbital": {"eV": 0.19, "percent_on_the_guest": 11}, "lowest_empty_orbital": {"eV": 5.75, "percent_on_the_guest": 1}}, "-1": {"is_settled": false, "nearest_atoms_Å": {"O": [2.34, 2.37, 2.37, 2.75, 2.79, 2.79, 2.83]}, "largest_move_of_a_host_atom_Å": 0.57, "the_cell's_moment_μB": 1, "moment_on_the_guest_μB": 0.01, "highest_filled_orbital": {"eV": 4.86, "percent_on_the_guest": 1}, "lowest_empty_orbital": {"eV": 5.74, "percent_on_the_guest": 0}}}}}, "structure": {"host": {"relaxed_in": "r²SCAN", "relaxed_by": "our DFT code", "cell": {"a": 12.823, "b": 4.867, "c": 5.535, "beta": 103.8}, "sites": [["Ta", "8f", 0.1403, 0.2463, 0.2657], ["O", "4e", 0, 0.1033, 0.25], ["O", "8f", 0.1103, 0.4453, 0.9752], ["O", "8f", 0.2049, 0.0705, 0.6276]], "starting_structure": "a calculated one from the Open Quantum Materials Database"}, "defect_in_r²SCAN": {"supercell_vectors_Å": [[6.411, -7.301, 0.028], [-7.755, -2.434, 5.341], [-5.068, -7.301, -5.397]], "the_16_nearest_atoms_from_the_guest_by_charge_Å": {"+4, not settled": [["O", 0.7, 2.32, 0.69], ["Ta", -1.2, -2.24, 0.68], ["O", 0.16, -1.77, -1.97], ["O", 1.87, -0.51, 1.85], ["Ta", -0.51, 0.81, -2.52], ["O", -1.11, -1.21, 2.19], ["O", 1.32, 1.08, -2.15], ["O", -2.08, 1.3, 1.32], ["O", 0.66, -2.67, 0.58], ["O", -1.34, 2.06, -1.39], ["O", 2.5, -1.07, -0.85], ["O", -2.73, -1.11, -0.05], ["Ta", -1.13, 2.93, 0.68], ["O", -1.17, -2.63, -1.54], ["Ta", 2.47, -2.04, 0.73], ["O", 0.15, -1.14, -3.2]], "+3": [["O", 0.7, 2.33, 0.65], ["O", 0.33, -1.23, -2.27], ["Ta", -1.19, -2.28, 0.58], ["Ta", -0.45, 0.79, -2.48], ["O", 1.87, -0.49, 1.84], ["O", -1.11, -1.19, 2.12], ["O", -2.08, 1.32, 1.27], ["O", 1.37, 1.19, -2.12], ["O", 0.69, -2.66, 0.59], ["O", 2.5, -1.02, -0.85], ["O", -1.37, 2.07, -1.43], ["O", -2.75, -1.08, -0.05], ["Ta", -1.13, 2.94, 0.62], ["Ta", 2.49, -2.01, 0.72], ["O", -1.35, -2.77, -1.4], ["O", 0.03, 1.16, 3.22]], "0": [["O", 0.06, 2.33, -0.12], ["O", 1.38, -1.22, 1.5], ["O", -1.31, -1.27, -1.53], ["O", -1.8, -1.55, 1.42], ["O", -0.6, 0.64, 2.66], ["O", 1.85, -1.52, -1.45], ["O", 0.67, 0.65, -2.68], ["O", -2.75, 0.85, 0.62], ["O", 2.81, 0.84, -0.66], ["Ta", -1.81, 2.48, -0.1], ["Ta", -1.12, -0.03, -2.89], ["Ta", 1.2, -0.01, 2.88], ["Ta", 1.84, -2.52, 0.1], ["Ta", -1.78, -2.56, -0.13], ["Ta", 1.92, 2.49, 0.08], ["O", 0.03, -3.15, 0.0]]}}}, "notes": {"on all the methods": ["Charges from +4 to −2 were calculated, in a supercell of 70 atoms whose images lie 9.7 Å apart. There, at one mean-value k-point, away from Γ, VASP relaxed 115 defect structures with PBEsol, and then, with r²SCAN, the best at each charge that the defect held. A relaxation stops, often at its first step in the second functional, once it is predicted to gain under 4 meV more in the first or 8 meV in the second (16 after its first step), and that gain is counted. One that runs out of steps may have up to 50 meV left. The size correction (after Kumagai and Oba) uses a static permittivity of 20 to 47 by axis. Of the structures in PBEsol, 64 began from random places, at charges of +4, +3, +2, +1, 0 and −1, and ten of these came to no usable end. Where PBEsol left other forms near the best there, the lowest few were relaxed in r²SCAN too. Last, six in PBEsol began from the best structure of a nearby charge. That stage, with its finds carried to nearby charges, lowered the first supercell's own state by 0.09 eV at +2. Since the first supercell's size can decide between close structures, one more of them, at a charge of +4, was relaxed in r²SCAN in a larger one too. No clearly lower state came of that.", "Only its likeliest places and some random ones were calculated, so a lower one may have been missed.", "A guest that takes a host atom's site, and leaves that atom between the others, can count as this defect too, but the search often misses such forms. The values aren't compared with those of the two as separate defects, which may cost less.", "Every value leaves out spin–orbit coupling, which in r²SCAN narrows the host's gap by 0.03 eV (1%).", "The host was relaxed with its symmetry kept. On a coarser k-mesh that both codes took, VASP's gap with the supercell's PAW files differs from our DFT code's in HSE06 by −0.093 eV (−2.0%), and in DD-RSH-CAM by −0.162 eV (−2.9%). The conduction-band bottom is set by our DFT code's gap, so depths below it from VASP's cells would change by as much against VASP's own.", "DD-RSH-CAM's share of exact exchange comes from the electronic permittivity in r²SCAN, and wasn't made self-consistent. Fitted to the screening in the random-phase approximation on r²SCAN's bands, its inverse range is 1.43 Å⁻¹.", "The search can still miss a lower structure. In 91 settled defects of a random sample, twelve further random starting structures at each charge that they held lowered the least energy at some Fermi level by over 0.1 eV in 11, in r²SCAN's first supercell. The median of those falls was 0.4 eV (17% of the gap), and the largest 1.9 eV. Counting unstable charges too, 27 of 424 states fell by over 0.1 eV. This record's values include no such further random structures.", "At a charge of +2, the stage with random starts replaced the search's earlier state, for a gain of under 0.5 eV. That earlier state didn't go on to any larger supercell or hybrid, where it could be the lower. ", "To scale any error here, 0.1 eV is 2.1% of this crystal's gap in HSE06. The tests and other runs of ours that the methods' notes cite mostly used earlier builds of the programs."], "on r²SCAN": ["Where this defect is positive, the Ar atom itself probably stays neutral, and the carriers lie mostly on the host's atoms, so those levels aren't Ar's own. It wasn't tested whether the same distortion would hold them without the Ar, and no barrier to it was calculated.", "Aligned by the mean electrostatic potential, HSE06's valence-band top lies 0.72 eV below r²SCAN's, and its conduction-band bottom 0.39 eV above r²SCAN's, whose gap is 3.63 eV with the supercell's settings. Unless it is said below, a deep level stays put while those edges move, so its depth changes by that edge's shift.", "With r²SCAN, VASP also relaxed the states that are stable or nearly so in a larger supercell, of 168 atoms whose images lie 12.8 Å apart, and corrected them likewise. That changed their energies by +0.54 eV at +4, +0.31 eV at +3, +0.10 eV at +2, −0.10 eV at +1, −0.13 eV at 0 and −0.14 eV at −1. The results include those changes, while the structures are the first cell's. Any other charge takes the change of the nearest one that was repeated. Counting from the valence-band top, the first cell alone gave (+4/+3) at 0.55 eV; (+3/0) at 1.75 eV. Not all of that is settled. A still larger cell might move (+4/+3), (+3/0) and the formation energy by up to as much again, either way.", "The level (+3/0) takes more than one electron at once (negative U), and there the charge +2 lies 0.02 eV higher and +1 lies 0.24 eV higher. No negative state was found to be stable in the gap (though the crossing (0/−1) lies only 0.06 eV inside the conduction band).", "At a charge of 0, it has 7 O at 2.33 to 2.84 Å. At a charge of +3, with one unpaired electron and 85% of the atoms' spin on two O, it has 10 O at 2.52 to 2.96 Å and 2 Ta at 2.64 Å, and one O atom has moved 2.0 Å away from it, and two O have formed a bond of 1.36 Å. At a charge of +4, it has 10 O at 2.52 to 2.94 Å and 2 Ta at 2.63 to 2.69 Å, and one O atom has moved 1.9 Å away from it, and two O have formed a bond of 1.38 Å.", "At a charge of +2 it or the atoms near it can rearrange, but the best such structure that was found misses being stable by 0.02 eV where it comes nearest: it has 9 O at 2.43 to 2.87 Å and 2 Ta at 2.52 to 2.64 Å, and one O atom has moved 2.6 Å away from it, and two O have formed a bond of 1.51 Å.", "At a charge of +3 the defect can capture an electron from the conduction-band bottom, which frees 3.12 eV. The atoms then rearrange, by 13.6 amu^½ Å in mass-weighted distance, and give 1.05 eV to phonons, so the emission peaks at 2.06 eV. That relaxation includes its change of +0.18 eV from the first supercell to the larger one in r²SCAN, since that cell changed the two charges' energies unequally. Of the first supercell's 0.87 eV, 0.18 eV is the correction for the cell's size, mostly for the ions' polarisation beyond it. The motion and its forces are only those within the cell. An atom moves by 1.5 Å or more, even to the nearest copy of the final structure. Any error in HSE06's gap passes into these energies. So this capture's relaxation may include a step from one well to another, which one pair of parabolas doesn't describe, and no phonon energy, Huang–Rhys factor, barrier or width is given. This capture is at the level (+3/+2), 1.62 eV above the valence-band top and 3.12 eV below the conduction-band bottom. That isn't among the levels above, since the state at a charge of +2 misses being stable by 0.02 eV where it comes nearest. In that state, it has 9 O at 2.43 to 2.87 Å and 2 Ta at 2.52 to 2.64 Å, and one O atom has moved 2.6 Å away from it, and two O have formed a bond of 1.51 Å. In our tests of an earlier version of this method in GaN, emission peaks were 0.15 to 0.9 eV too low, or 4 to 26% of its gap.", "At a charge of +4, but for the move of the valence-band top to HSE06's, holes are bound hardly more deeply than in the perfect crystal, if at all, and may lie on the host. So that charge isn't counted. Whether a charge more positive than +3 is stable isn't known, since that turns on an energy that this method can't give.", "These numbers aren't settled, and are only for information. With the Fermi level at the valence-band top, the formation energy came out at −0.20 eV at a charge of +4. Counted from the valence-band top, the runs put the level (+4/+3) at 0.32 eV.", "At a charge of −1, where it isn't stable, the last carriers may be the band's own, which only so small a cell holds near the defect. In such a compound of Ta, HSE06's gap may be too wide as well as too narrow, and the levels' depths err with it. The edges' error also passes into the formation energies of charged states, and of those with a shallow or localised carrier.", "At a charge of +3, some of the holes are in a bond between the host's own O atoms. In r²SCAN the lowest such bond that we found in the perfect crystal, calculated likewise, has its own level (+2/0) 0.56 eV above the valence-band top. To move two of the defect's holes into one far away would cost 2.32 eV at +3.", "The chemical potentials rest on energies at 0 K in r²SCAN, by our DFT code, of the elements, the host and any competing phases, each relaxed within its symmetry and searched for lower magnetic states in small cells. Those phases were picked from lists of known and predicted crystals by earlier calculations and learned potentials' estimates, so one may have been missed. Unmeasured cells that seem to be only the host with a little of the guest weren't counted.", "Between the charges +4 and +3 this Ar's Bader charge changes by only 0.01 e, so the carriers that make that difference probably lie mostly on the host's atoms.", "Between the charges +3 and 0 this Ar's Bader charge changes by only 0.06 e, so the carriers that make that difference probably lie mostly on the host's atoms.", "At a charge of +3 it has pushed one O so far that it may have taken that atom's site, and left that atom as the interstitial. The two may then cost less apart.", "Only the nearest neighbours are listed, so longer bonds may be left out."], "on HSE06": ["Where this defect is positive or negative, the Ar atom itself probably stays neutral, and the carriers lie mostly on the host's atoms, so those levels aren't Ar's own. It wasn't tested whether the same distortion would hold them without the Ar, and no barrier to it was calculated.", "Our DFT code then relaxed the perfect cell and six of the defect's structures in HSE06, on the same lattice. The perfect cell's atoms moved by up to 0.04 Å, which gained 0.10 eV, and the defect's structures were given the same moves beforehand. The valence-band top and the gap of 4.75 eV are HSE06's by our DFT code for the crystal's own cell, whose atoms were relaxed likewise, but on a k-mesh and with its symmetry kept. That widened the gap by 0.01 eV.", "The study in r²SCAN has these doubts. At a charge of +4, but for the move of the valence-band top to HSE06's, holes are bound hardly more deeply than in the perfect crystal, if at all, and may lie on the host. So that charge isn't counted. Whether a charge more positive than +3 is stable isn't known, since that turns on an energy that this method can't give. The hybrid started only from its structures, so a level beside a charge of +4 isn't settled here either.", "A carrier is widely spread in the hybrid. Such an electron's level is less sure. The levels beside a charge of −1 aren't settled.", "A charge of −1 isn't counted, since its last carriers are probably the band's own, which only so small a cell holds near the defect.", "At each structure's end our DFT code searched for a lower electronic state, with the net spin free. The atoms were held in that search, so it can miss a state that is lower only once they have moved. For the states that count it found none more than 0.03 eV lower.", "With r²SCAN, VASP also relaxed the states that are stable or nearly so in a larger supercell, of 168 atoms whose images lie 12.8 Å apart, and corrected them likewise. That changed their energies by +0.54 eV at +4, +0.31 eV at +3, +0.10 eV at +2, −0.10 eV at +1, −0.13 eV at 0 and −0.14 eV at −1. HSE06 wasn't run in that cell, and its energies at those charges are given the same changes. A still larger cell might move a level by up to as much again, either way. Any other charge takes the change of the nearest one that was repeated.", "As the Fermi level rises through the gap, the defect's charge seems to go from +4 to +3, then 0, then −1. (+4/+3) isn't settled, and came out 0.36 eV above the valence-band top and 4.39 eV below the conduction-band bottom. (+3/0) lies 1.67 eV above the valence-band top and 3.08 eV below the conduction-band bottom. It takes more than one electron at once (negative U), and there the charge +2 lies 0.11 eV higher and +1 lies 0.42 eV higher. (0/−1) isn't settled, and came out 4.68 eV above the valence-band top and 0.07 eV below the conduction-band bottom.", "Counting from the valence-band top, the study from r²SCAN's energies, in HSE06's gap of 4.74 eV on r²SCAN's structure, has (+4/+3) at 0.32 eV; (+3/0) at 1.60 eV. Not all of that study's levels are settled.", "At a charge of 0, it has 7 O at 2.34 to 2.83 Å. At a charge of −1, with one unpaired electron and 48% of the atoms' spin on five Ta, it has 7 O at 2.34 to 2.83 Å. At a charge of +3, with one unpaired electron and 91% of the atoms' spin on two O, it has 10 O at 2.54 to 2.96 Å and 2 Ta at 2.64 Å, and one O atom has moved 2.0 Å away from it, and two O have formed a bond of 1.29 Å. At a charge of +4, it has 10 O at 2.53 to 2.94 Å and 2 Ta at 2.62 to 2.69 Å, and one O atom has moved 1.9 Å away from it, and two O have formed a bond of 1.34 Å.", "At a charge of +2 it can rearrange, but the best such structure that was found misses being stable by 0.11 eV where it comes nearest: it has 9 O at 2.43 to 2.87 Å and 2 Ta at 2.52 to 2.64 Å, and one O atom has moved 2.6 Å away from it, and two O have formed a bond of 1.45 Å.", "The defect's own relaxation in HSE06 gained 0.17 eV at +4, 0.14 eV at +3, 0.05 eV at +2, 0.04 eV at +1, 0.02 eV at 0 and 0.02 eV at −1. At a charge of −1 a carrier has a wide orbital, which in so small a cell gains up to 0.16 eV too much by exchange with itself, so it may be bound that much less.", "The following capture's numbers are only for information, and aren't settled, since one of its two states isn't counted as stable. At a charge of +3 the defect can capture an electron from the conduction-band bottom, which frees 2.97 eV. The atoms then rearrange, by 13.6 amu^½ Å in mass-weighted distance, and give 1.30 eV to phonons, so the emission peaks at 1.67 eV. That relaxation includes its change of +0.18 eV from the first supercell to the larger one in r²SCAN, since that cell changed the two charges' energies unequally. Of the first supercell's 1.12 eV, 0.20 eV is the correction for the cell's size, mostly for the ions' polarisation beyond it. The motion and its forces are only those within the cell. An atom moves by 1.5 Å or more, even to the nearest copy of the final structure. Any error in HSE06's gap passes into these energies. So this capture's relaxation may include a step from one well to another, which one pair of parabolas doesn't describe, and no phonon energy, Huang–Rhys factor, barrier or width is given. This capture is at the level (+3/+2), 1.78 eV above the valence-band top and 2.97 eV below the conduction-band bottom. That isn't among the levels above, since the state at a charge of +2 misses being stable by 0.11 eV where it comes nearest. In that state, it has 9 O at 2.43 to 2.87 Å and 2 Ta at 2.52 to 2.64 Å, and one O atom has moved 2.6 Å away from it, and two O have formed a bond of 1.45 Å.", "In such a compound of Ta, HSE06's gap may be too wide as well as too narrow, and the levels' depths err with it.", "The search can miss holes that are trapped on separate anions, and the hybrid was given a further start for them only where its notes say so, on one choice of atoms. So a state with several holes may lie lower than any here, by some tenths of an eV or more, which would move or add levels on the valence band's side.", "At a charge of +4 or +3, some of the holes are in a bond between the host's own O atoms. In HSE06 the lowest such bond that we found in the perfect crystal, calculated likewise, has its own level (+2/0) 0.67 eV above the valence-band top. To move two of the defect's holes into one far away would cost 2.43 eV at +3. The perfect crystal wasn't tried with several such bonds, which may attract each other, so a level at which a second one forms may still be the host's.", "At a charge of +3 it has pushed one O so far that it may have taken that atom's site, and left that atom as the interstitial. The two may then cost less apart.", "Only the nearest neighbours are listed, so longer bonds may be left out."], "on DD-RSH-CAM": ["Our DFT code then relaxed the perfect cell and six of the defect's structures in DD-RSH-CAM, on the same lattice. The perfect cell's atoms moved by up to 0.07 Å, which gained 0.39 eV, and the defect's structures were given the same moves beforehand. The valence-band top and the gap of 5.64 eV are DD-RSH-CAM's by our DFT code for the crystal's own cell, whose atoms were relaxed likewise, but on a k-mesh and with its symmetry kept. That widened the gap by 0.02 eV. DD-RSH-CAM's share of exact exchange falls from 100% at short range to 19% at long range, which is the inverse of the crystal's electronic permittivity, and is half way between at 0.3 Å. Where a band edge is made of d levels whose shell isn't full, DD-RSH-CAM's gap can be far too wide: by 1 to 3 eV in the monoxides from MnO to NiO (Liu et al., 2020, J. Phys.: Condens. Matter 32, 015502). In our tests it is 0.7 eV too wide in TiO₂, whose shell is empty, and in LiCoO₂, whose cobalt has no moment, it is 6.5 eV where HSE06 gives 4.2.", "At each structure's end our DFT code searched for a lower electronic state, with the net spin free. The atoms were held in that search, so it can miss a state that is lower only once they have moved. For the states that count it found none more than 0.03 eV lower.", "With r²SCAN, VASP also relaxed the states that are stable or nearly so in a larger supercell, of 168 atoms whose images lie 12.8 Å apart, and corrected them likewise. That changed their energies by +0.54 eV at +4, +0.31 eV at +3, +0.10 eV at +2, −0.10 eV at +1, −0.13 eV at 0 and −0.14 eV at −1. DD-RSH-CAM wasn't run in that cell, and its energies at those charges are given the same changes. A still larger cell might move a level by up to as much again, either way. Any other charge takes the change of the nearest one that was repeated.", "Its levels in DD-RSH-CAM aren't settled, since at a charge of −1 a carrier has a wide orbital, which in so small a cell gains up to 0.4 eV too much by exchange with itself.", "Counting from the valence-band top, the study from r²SCAN's energies, in HSE06's gap of 4.7 eV, has (+4/+3) at 0.32 eV; (+3/0) at 1.60 eV. That puts (+4/+3) 4.42 eV and (+3/0) 3.14 eV below HSE06's conduction-band bottom. Not all of that study's levels are settled.", "These further numbers aren't settled. By DD-RSH-CAM's own states, at +4, +3, +2, +1, 0 and −1, (+4/+3) lies 0.90 eV above the valence-band top, (+3/0) lies 2.33 eV above the valence-band top and (0/−1) lies 0.31 eV below the conduction-band bottom. The energy of so spread an electron depends on the cell. At its one k-point, the perfect crystal's lowest empty level lies 0.14 eV above the conduction-band bottom, and the electron gains up to 0.37 eV by exchange with itself."]}, "run_times": ["HSE06 single point, with a search for lower states, in our DFT code, 2 runs (70 to 71 atoms): 162 to 444 s each on 8 vCPUs (AMD EPYC).", "HSE06 relaxation, with a search for lower states, in our DFT code (70 atoms): 16 s on one H200.", "HSE06 band edges of the host in our DFT code (14 atoms): 24 s on 16 vCPUs (AMD EPYC).", "HSE06 relaxation of the host's own cell in our DFT code (14 atoms): 191 s on 8 vCPUs (Intel Xeon).", "HSE06 band edges of the host in our DFT code (14 atoms): 157 s on 8 vCPUs (Intel Xeon).", "HSE06 relaxation, with a search for lower states, in our DFT code, 7 runs (71 atoms): 600 to 2,463 s each on 8 vCPUs (AMD EPYC, Intel Xeon).", "DD-RSH-CAM single point, with a search for lower states, in our DFT code (70 atoms): 620 s on 8 vCPUs (AMD EPYC).", "DD-RSH-CAM relaxation, with a search for lower states, in our DFT code, 7 runs (70 to 71 atoms): 625 to 5,590 s each on 8 vCPUs (AMD EPYC, Intel Xeon).", "DD-RSH-CAM band edges of the host in our DFT code (14 atoms): 86 s on 16 vCPUs (AMD EPYC).", "DD-RSH-CAM relaxation of the host's own cell in our DFT code (14 atoms): 487 s on 8 vCPUs (Intel Xeon).", "DD-RSH-CAM band edges of the host in our DFT code (14 atoms): 159 s on 8 vCPUs (AMD EPYC).", "HSE06 single point of a reference in our DFT code (1 atoms): 6 s on 8 vCPUs (AMD EPYC).", "r²SCAN single point, with a search for lower states, in our DFT code, 4 runs (70 to 71 atoms): 41 to 140 s each on 8 vCPUs (AMD EPYC, Intel Xeon).", "r²SCAN single point of a reference in our DFT code (1 atoms): 6 s on 8 vCPUs (Intel Xeon).", "G₀W₀ of the host in our DFT code (14 atoms): 18 s on 16 vCPUs (AMD EPYC).", "G₀W₀ of a doped supercell in our DFT code (71 atoms): 80 s on 16 vCPUs (AMD EPYC)."]}